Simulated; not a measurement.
{"formula": "YMgAu2", "space_group": "P4/mmm", "property": "Bader charges", "method": {"name": "r²SCAN, with Bader's analysis of the density", "program": "our DFT code", "known_error": "In our tests on over 100 crystals, our DFT code's and VASP's mean charges of an element differed by 0.01 e in the median, and by about 0.3 e at most, in perchlorates, where our DFT code's match a calculation with all the electrons."}, "notes": ["A Bader charge is not an oxidation state: in a salt it's usually smaller, and in an alloy it also counts how the atoms share the space.", "Our own script averages the atoms' charges, and gives any maximum of the density on a bond between two like atoms of a non-metal or metalloid to those atoms.", "Electrons between the atoms, as in an electride, count as an atom's unless the density has a maximum there.", "The values leave out spin–orbit coupling."], "caution": "The crystal's structure or ground state is in some doubt; see the notes after the results.", "structure": {"cell": {"a": 3.437, "c": 6.901}, "sites": [["Y", "1a", 0, 0, 0], ["Mg", "1b", 0, 0, 0.5], ["Au", "2h", 0.5, 0.5, 0.2698]], "relaxed_in": "r²SCAN", "starting_structure": "a calculated one from the Alexandria database"}, "values": {"mean_charges_e": {"Y": 1.75, "Mg": 1.58, "Au": -1.66}, "mean_basin_volumes_Å3": {"Y": 14.9, "Mg": 6.2, "Au": 30.2}}, "ground_state": {"method": "r²SCAN", "program": "our DFT code", "energy_above_hull_meV_per_atom": 64, "magnetic_order": "none"}, "notes_on_the_results": {"notes": ["The remaining notes are on the crystal's structure and ground state.", "The crystal lies 64 meV per atom above another structure of this formula, one from OQMD in space group P6_3/mmc."]}, "run_times": {"this_property": ["Our DFT code, r²SCAN single point with Bader charges (4 atoms, 2,560 k-points): 20 s on 4 vCPUs (Intel Xeon)."]}}